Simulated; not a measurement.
{"formula": "Yb2S3", "space_group": "Ia-3", "property": "relaxed structure and formation energy", "method": {"name": "r²SCAN+rVV10", "program": "our DFT code", "known_error": "On compounds with a large volume per atom in our tests, it missed measured formation enthalpies by 0.06 eV per atom and volumes by 1.7% on average. Its competing phases and elements may have used any of our builds. Put on one zero, their energies agreed within 0.13 meV per atom in nine of ten, but about one magnetic run in fifty ended in another state."}, "notes": ["A learned potential took the relaxation's first steps, and DFT finished it. No distortion of lower symmetry was looked for, except any that an order of spins or orbitals brings, so the crystal may be unstable against one.", "The values with spin–orbit coupling rest on a further run, with no atom moved and the spins started along c. All the others leave it out. In our tests on six compounds, our DFT code and VASP differed by 0.01 eV per atom on average in the coupling's effect on the formation energy.", "The hull is built from a list of measured and predicted phases of these elements, in the same method. Most of those were relaxed by a learned potential and then loosely by DFT, which in a few left the potential's cell as it was.", "The states at the Fermi level are averaged over about 0.1 eV.", "A label such as Yb1 counts that element's sites, in the structure's order.", "The formation energy is relative to fcc Yb and orthorhombic S₈.", "r²SCAN binds trivalent Yb too weakly, by about 0.6 eV for each Yb atom beyond its usual error, and divalent YbCl₂ by 0.4, in our tests against measurement. It also puts Yb's filled 4f levels too high, which narrows the gap of a compound of divalent Yb or closes it.", "r²SCAN+rVV10 can give a metal moments that are too large, or that the real one lacks, and can choose the wrong order."], "caution": "Some of these results are doubtful; see the notes after them.", "structure": {"cell": {"a": 12.48}, "sites": [["Yb", "8a", 0, 0, 0], ["Yb", "24d", 0.295, 0, 0.25], ["S", "48e", 0.0901, 0.1429, 0.6333]], "relaxed_in": "r²SCAN+rVV10", "before_relaxation": {"source": "a calculated one from the Materials Project", "space_group": "Ia-3", "cell": {"a": 12.836}, "sites": [["Yb", "8a", 0, 0, 0], ["Yb", "24d", 0.298, 0, 0.25], ["S", "48e", 0.0876, 0.1493, 0.6323]]}}, "values": {"formation_energy_eV_per_atom": -2.038, "energy_above_hull_meV_per_atom": 89, "cohesive_energy_eV_per_atom": 4.78, "band_gap_eV": 0.0, "states_at_fermi_level_per_eV_per_atom": 0.36, "unenhanced_sommerfeld_coefficient_mJ_per_K2_per_mol_of_atoms": 0.84, "density_g_per_cm3": 6.05, "volume_Å3_per_atom": 24.3, "magnetic_order": "ferrimagnetic", "kind_of_order_is_decided_in_this_method": false, "net_moment_μB_per_formula_unit": 0.99, "formation_energy_with_spin_orbit_eV_per_atom": -2.075, "band_gap_with_spin_orbit_eV": 0.0, "states_at_fermi_level_with_spin_orbit_per_eV_per_atom": 0.44, "dimensions_of_bonding": 3, "is_polar": false, "nearest_neighbours_Å": {"Yb–S": 2.67}, "neighbours": {"Yb1": "6 S at 2.69 Å [YbS₆ octahedron, angles 83 to 97°]", "Yb2": "6 S (2 at 2.67 and 4 at 2.71 Å)", "S": "4 Yb (1 at 2.67, 1 at 2.69 and 2 at 2.71 Å)"}, "lowest_mixture_of_other_formulas": [{"formula": "Yb3S4", "space_group": "I-43d", "share_of_atoms": 0.933, "formation_energy_eV_per_atom": -2.28, "structure_is_by_analogy": true}, {"formula": "S", "share_of_atoms": 0.067}], "energy_above_that_mixture_meV_per_atom": 89}, "measured": ["Measured on Yb2S3 (cubic): band gap 2.38 eV.", "Measured on Yb2S3 (hexagonal, R-3c): density 6.07 g/cm³.", "Measured on Yb2S3 (rhombohedral, R-3c): density 6.04 g/cm³ (theoretical density).", "Measured on Yb2S3 (R-3c): volume 23.80 Å³/atom (293 K, diffraction).", "Measured on Yb2S3 (R-3c): volume 24.20 Å³/atom (diffraction)."], "notes_on_the_results": {"notes": ["Through its 6 S, each Yb shares edges with 6 Yb, and corners with 6 Yb (Yb–S–Yb 129°).", "Another structure of this formula, one from the Materials Project in space group Pnma, lies 23 meV per atom below the crystal. That structure has a formation energy of −2.061 eV per atom and 20.6 Å³ per atom, and is listed with 20 atoms in its primitive cell. On its own mesh of k-points, that structure's gap is zero in r²SCAN+rVV10 (a full calculation may find another magnetic order, and a gap that differs by about 1 eV). The Materials Project or the COD lists a sample in that space group.", "The magnetic order is undecided, since the lowest states are too close to rank with confidence.", "With an open 4f shell on Yb, the crystal may really have a gap: in our tests r²SCAN left none in NaYbS₂, to which HSE06 gave 2.2 eV."]}, "run_times": {"relaxation_and_ground_state": ["The learned potential PET-MAD, first guess at the structure, which DFT may not use (40 atoms): 13 s on 4 vCPUs (AMD EPYC).", "Our DFT code, r²SCAN+rVV10 single point, 54 runs: from 6 s (40 atoms, 32 k-points, light settings) to 2.8 min (40 atoms, 32 k-points, spin-polarised, light settings) on 16 vCPUs, summing to 56 min.", "Our DFT code, r²SCAN+rVV10 relaxation (40 atoms, 32 k-points, spin-polarised, 5 steps): 81 s on 16 vCPUs (Intel Xeon).", "Our DFT code, r²SCAN+rVV10 single point with band energies, 2 runs (40 atoms, 108 k-points, spin-polarised): 40 s (bands at 21 k-points) and 41 s (bands at 22 k-points) on 16 vCPUs (AMD EPYC).", "Our DFT code, r²SCAN+rVV10 single point with density of states (40 atoms, 3×3×3 k-mesh, 6×6×6 k-mesh for the density of states, spin-polarised): 4.1 min on 16 vCPUs (Intel Xeon).", "Our DFT code, r²SCAN+rVV10+SOC single point with density of states (40 atoms, 3×3×3 k-mesh, 6×6×6 k-mesh for the density of states): 72 min on 16 vCPUs (AMD EPYC).", "Together these used 36 vCPU-hours."]}}